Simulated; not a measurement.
{"formula": "V4Rh3Pt2", "space_group": "C2/m", "property": "relaxed structure and formation energy", "method": {"name": "r²SCAN", "program": "dft", "known_error": "On magnetic metals in our tests, it missed measured formation enthalpies by 0.08 eV per atom and volumes by 2% on average. Its competing phases and elements may have used any of our builds. Put on one zero, their energies agreed within 0.13 meV per atom in nine of ten, but about one magnetic run in fifty ended in another state."}, "notes": ["A learned potential took the relaxation's first steps, and DFT finished it. No distortion of lower symmetry was looked for, except any that an order of spins or orbitals brings, so the crystal may be unstable against one.", "The values with spin–orbit coupling rest on a further run, with no atom moved and the spins started along c. All the others leave it out.", "The hull is built from a list of measured and predicted phases of these elements, in the same method. Most of those were relaxed by a learned potential and then loosely by DFT, which in a few left the potential's cell as it was.", "In our tests the cohesive energies of 22 transition metals missed by 0.4 eV per atom on average, and a compound carries its elements' errors in proportion.", "The states at the Fermi level are averaged over about 0.1 eV.", "A label such as V1 counts that element's sites, in the structure's order.", "The formation energy is relative to bcc V, fcc Rh and fcc Pt.", "Our list of phases has no other structure of this formula, so none was compared.", "r²SCAN can give a metal moments that are too large, or that the real one lacks, and can choose the wrong order."], "caution": "Some of these results are doubtful; see the notes after them.", "values": {"formation_energy_eV_per_atom": -0.486, "energy_above_hull_meV_per_atom": 57, "cohesive_energy_eV_per_atom": 5.64, "band_gap_eV": 0.0, "states_at_fermi_level_per_eV_per_atom": 0.78, "unenhanced_sommerfeld_coefficient_mJ_per_K2_per_mol_of_atoms": 1.83, "density_g_per_cm3": 11.97, "volume_Å3_per_atom": 13.91, "magnetic_order": "antiferromagnetic", "kind_of_order_is_decided_in_this_method": true, "net_moment_μB_per_formula_unit": 0.0, "formation_energy_with_spin_orbit_eV_per_atom": -0.485, "band_gap_with_spin_orbit_eV": 0.0, "states_at_fermi_level_with_spin_orbit_per_eV_per_atom": 0.78, "dimensions_of_bonding": 3, "is_polar": false, "nearest_neighbours_Å": {"V–V": 2.59, "V–Rh": 2.61, "V–Pt": 2.63}, "neighbours": {"V1": "3 V (1 at 2.59 and 2 at 2.80 Å), 6 Rh at 2.61 to 2.73 Å and 3 Pt (2 at 2.68 and 1 at 2.80 Å) [cuboctahedron]", "V2": "4 Rh (1 at 2.62, 2 at 2.68 and 1 at 2.70 Å), 4 Pt (1 at 2.63, 2 at 2.67 and 1 at 2.69 Å) and 4 V (2 at 2.72 and 2 at 2.80 Å) [cuboctahedron]", "Rh1": "8 V (4 at 2.68, 2 at 2.70 and 2 at 2.73 Å) and 4 Pt at 2.71 Å [cuboctahedron]", "Rh2": "6 V at 2.61 to 2.68 Å, 3 Rh (1 at 2.66 and 2 at 2.77 Å) and 3 Pt (2 at 2.72 and 1 at 2.78 Å) [cuboctahedron]", "Pt": "7 V at 2.63 to 2.80 Å and 5 Rh (2 at 2.71, 2 at 2.72 and 1 at 2.78 Å) [cuboctahedron]"}, "shortest_distances_of_other_pairs_Å": {"Pt–Pt": 3.81}, "lowest_mixture_of_other_formulas": [{"formula": "VPt", "space_group": "Pmma", "share_of_atoms": 0.444, "formation_energy_eV_per_atom": -0.678, "structure_is_from": "the Materials Project"}, {"formula": "VRh", "space_group": "Cmmm", "share_of_atoms": 0.333, "formation_energy_eV_per_atom": -0.442, "structure_is_from": "the Materials Project"}, {"formula": "VRh3", "space_group": "P6_3/mmc", "share_of_atoms": 0.222, "formation_energy_eV_per_atom": -0.424, "structure_is_from": "the Materials Project"}], "energy_above_that_mixture_meV_per_atom": 57}, "structure": {"cell": {"a": 8.442, "b": 3.853, "c": 8.037, "beta": 106.72}, "sites": [["V", "4i", 0.0128, 0, 0.3433], ["V", "4i", 0.3343, 0, 0.1102], ["Rh", "2a", 0, 0, 0], ["Rh", "4i", 0.336, 0, 0.4373], ["Pt", "4i", 0.3326, 0, 0.7822]], "relaxed_in": "r²SCAN", "before_relaxation": {"source": "a calculated one from the Alexandria database", "space_group": "C2/m", "cell": {"a": 8.538, "b": 3.829, "c": 8.114, "beta": 107.44}, "sites": [["V", "4i", 0.0072, 0, 0.3364], ["V", "4i", 0.3308, 0, 0.1055], ["Rh", "2a", 0, 0, 0], ["Rh", "4i", 0.3369, 0, 0.4385], ["Pt", "4i", 0.334, 0, 0.7809]]}}, "notes_on_the_results": {"notes": ["The VRh₃ in the mixture lies 9 meV per atom below a measured form, which is in space group Pm-3m (COD 1523066).", "In its magnetic order, a distortion strains the crystal by up to 0.2% and shifts atoms by up to 0.03 Å, which is averaged out in the structure that is given."]}, "run_times": {"relaxation_and_ground_state": ["The learned potential PET-OMat, first guess at the structure, which DFT may not use (9 atoms): 7 s on 4 vCPUs (AMD EPYC).", "r²SCAN single point, 2 runs (9 atoms): 14 s (72 k-points, spin-polarised) and 17 s (384 k-points, light settings) on 4 vCPUs (AMD EPYC).", "r²SCAN single point, 30 runs (spin-polarised): from 12 s (9 atoms, 384 k-points, light settings) to 97 s (18 atoms, 378 k-points) on 16 vCPUs (AMD EPYC), summing to 18 min.", "r²SCAN single point (18 atoms, 192 k-points, spin-polarised, light settings): 26 s on 32 vCPUs (AMD EPYC).", "r²SCAN relaxation, 12 runs (spin-polarised): from 21 s (9 atoms, 300 k-points, 5 steps) to 4.6 min (18 atoms, 192 k-points, 8 steps) on 16 vCPUs (AMD EPYC), summing to 15 min.", "r²SCAN single point, 4 runs (18 atoms, 192 k-points, spin-polarised, light settings): 82 s to 6.0 min each on 16 vCPUs (AMD EPYC), summing to 12 min.", "r²SCAN single point (9 atoms, 72 k-points, spin-polarised): 2.6 min on 4 vCPUs (AMD EPYC).", "r²SCAN single point with band energies, 2 runs (18 atoms, 392 k-points, bands at 233 k-points, spin-polarised): 2.0 to 2.4 min each on 16 vCPUs (AMD EPYC).", "r²SCAN single point with density of states (18 atoms, 84 k-points, 672-point k-mesh for the density of states, spin-polarised): 35 s on 16 vCPUs (AMD EPYC).", "r²SCAN+SOC single point with density of states (18 atoms, 84 k-points, 672-point k-mesh for the density of states): 3.8 min on 16 vCPUs (AMD EPYC).", "Together these used 15 vCPU-hours."]}}